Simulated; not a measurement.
{"material": "amorphous Zr₀.₉Sr₀.₁O₁.₉ on monolayer MoTe₂", "family": "amorphous insulators on monolayer channels", "design": {"channel": "MoTe2", "host": "Zr", "guest": "Sr", "share": 0.1, "nitrogen": 0}, "what": "one periodic stack of amorphous Zr₀.₉Sr₀.₁O₁.₉ and monolayer MoTe₂, with two interfaces", "formula": "Mo12Sr5Zr42H8O93Te24", "method": "A stack is periodic, with one perfect trigonal prismatic sheet of 12 formula units between the two faces of a film of the insulator. The film was melted and quenched alone by the learned potential PET-MAD, with every mass set to 25 u, and four hydrogens on each face, which extra anions balance (two H₂O in an oxide). Restraints kept it within 21 Å, the anions apart, and each hydrogen on an anion near its face. That potential, with D3's dispersion, laid the sheet on the film and set the stack's height. Then r²SCAN+rVV10 relaxed its atoms for up to about eight steps at Γ, and r²SCAN at one other k-point lined up the sheet and the film's middle by the potentials at their atoms. The insulator's edges are medians over 6 cells of the glass alone, which PET-MAD quenched and r²SCAN relaxed. They are from PBE0 with 1/ε∞ of exact exchange, in one snapshot of PET-MAD's zero-point and 300 K vibrations. The sheet is cut from the 2H crystal, as r²SCAN+rVV10 relaxes that. Its edges are the free sheet's in HSE06, each moved as spin–orbit coupling moves r²SCAN's. The code is our DFT code, but for the crystal, the spin–orbit shifts and the glass's ε∞, which are VASP's.", "check_against_measurements": {"summary": "This method failed its check, against 20 barriers for holes by photoemission on MoS₂ and WS₂ of one or more layers. A change of insulator was 1.31 eV off (root mean square), where 0.5 was allowed and predicting no change gives 1.28. The values were 1.0 eV off, and the worst, one each of TiO₂ and ZnO, 2.5 eV. Three changes of channel on silica were 0.95 eV off, against 0.57. Six conduction edges by internal photoemission were from 0.4 eV too low to 1.4 eV too high. These figures are from before hydrogen was tethered to the anions in the melt. The channel's gap, which the barrier for electrons subtracts, is unchecked, as are the density, the permittivity and the bonds.", "properties": {}}, "caveats": ["The barriers rest on the dipoles of the film's faces, which the potential and the assumed amount of hydrogen set, and the standard errors leave that out. The potential feels no long-range field, and nothing keeps a film unpolarised. So a stack's barriers are for the film's middle, between faces whose own can differ by 2 eV. An insulator that is grown on a sheet may meet it quite differently, and its screening of the sheet's gap isn't included.", "A stack has a gap if r²SCAN gives it over 0.3 eV at its one k-point. The others are averaged in, and the mean is unsound if they are the majority.", "By our own rule, a cell is partly crystallised if its cations' strongest Bragg peak is over half a perfect crystal's. Glassy ones have 0.15 to 0.4 of it, and some lie between.", "The hybrid's gaps of these glasses can miss those of real films by about 2 eV either way. Silica's is 9.9 eV against a measured 8.9 (Afanas'ev and Stesmans, 2000).", "The quick quench leaves defects in some films, such as molecules of water, or silicon with under four anions."], "this_stack": {"electron_barrier_ev": 2.432, "hole_barrier_ev": 1.769, "r2scan_gap_at_one_k_point_ev": 1.512}, "mean_of_all_stacks": {"electron_barrier_ev": 1.732, "hole_barrier_ev": 2.469, "percent_with_a_gap": 100.0}, "partly_crystallised": false, "strongest_bragg_peak_of_the_cations": 0.48, "closest_pair_across_without_hydrogen": {"atoms": "Te–O", "angstrom": 3.13}, "hydrogens_on_no_anion": 0, "oxygens_with_two_or_more_hydrogens": 1, "quench_ps": 14.7, "structure_from_learned_potential": {"lattice_angstrom": [[12.271, 0.0, 0.0], [-6.135, 10.627, 0.0], [0.0, 0.0, 26.154]], "sites_fractional": [["Mo", 0.1647, 0.64, 0.0742], ["Te", 0.8368, 0.3086, 0.0051], ["Te", 0.8342, 0.309, 0.1427], ["Mo", 0.3307, 0.9723, 0.0719], ["Te", 0.9998, 0.6405, 0.0045], ["Te", 0.9988, 0.6411, 0.1422], ["Mo", 0.1678, 0.1426, 0.0726], ["Te", 0.8337, 0.8083, 0.0048], ["Te", 0.8343, 0.8082, 0.1419], ["Mo", 0.3346, 0.4763, 0.0736], ["Te", 0.0001, 0.1425, 0.0047], ["Te", 0.0018, 0.1413, 0.1424], ["Mo", 0.5006, 0.8086, 0.0733], ["Te", 0.1654, 0.4732, 0.0057], ["Te", 0.1678, 0.4754, 0.1427], ["Mo", 0.5006, 0.3104, 0.0727], ["Te", 0.1653, 0.9745, 0.0037], ["Te", 0.1675, 0.9761, 0.1406], ["Mo", 0.6665, 0.6422, 0.0733], ["Te", 0.3341, 0.3099, 0.0042], ["Te", 0.3336, 0.3084, 0.1417], ["Mo", 0.8346, 0.9757, 0.0739], ["Te", 0.4999, 0.6421, 0.004], ["Te", 0.5008, 0.6433, 0.142], ["Mo", 0.6708, 0.1424, 0.0735], ["Te", 0.3307, 0.8031, 0.0057], ["Te", 0.3324, 0.8085, 0.1419], ["Mo", 0.8335, 0.4745, 0.0734], ["Te", 0.5017, 0.1421, 0.0052], ["Te", 0.4997, 0.1393, 0.1389], ["Mo", 0.0006, 0.808, 0.0731], ["Te", 0.6677, 0.4764, 0.0044], ["Te", 0.6667, 0.4752, 0.1417], ["Mo", 0.0007, 0.3082, 0.0746], ["Te", 0.669, 0.9754, 0.005], ["Te", 0.6673, 0.9748, 0.1423], ["Zr", 0.075, 0.2979, 0.7809], ["O", 0.675, 0.2337, 0.7887], ["O", 0.1296, 0.5468, 0.3935], ["O", 0.8128, 0.8607, 0.6631], ["O", 0.0587, 0.4574, 0.6679], ["O", 0.0637, 0.0609, 0.6552], ["O", 0.0754, 0.6422, 0.4859], ["O", 0.1787, 0.9816, 0.5765], ["O", 0.706, 0.5058, 0.5029], ["Zr", 0.0907, 0.3749, 0.4091], ["O", 0.2613, 0.4052, 0.4421], ["O", 0.8841, 0.9153, 0.4451], ["O", 0.8661, 0.734, 0.8203], ["O", 0.6308, 0.0032, 0.814], ["Zr", 0.459, 0.4089, 0.6058], ["O", 0.1678, 0.3061, 0.7086], ["O", 0.1354, 0.6862, 0.5844], ["Zr", 0.3891, 0.0522, 0.4654], ["O", 0.0049, 0.2552, 0.5983], ["Zr", 0.5403, 0.3134, 0.3891], ["Zr", 0.2697, 0.8815, 0.5955], ["O", 0.8957, 0.7303, 0.6204], ["Zr", 0.6403, 0.3202, 0.5104], ["Zr", 0.4286, 0.9358, 0.3535], ["Zr", 0.5341, 0.2926, 0.7685], ["O", 0.2293, 0.8346, 0.3472], ["Zr", 0.8733, 0.3566, 0.6955], ["Zr", 0.1668, 0.3833, 0.6363], ["O", 0.1079, 0.907, 0.8135], ["O", 0.6863, 0.3091, 0.4312], ["O", 0.6497, 0.5605, 0.6209], ["Zr", 0.0045, 0.8783, 0.6781], ["Sr", 0.8566, 0.08, 0.6562], ["O", 0.5723, 0.3138, 0.583], ["O", 0.1478, 0.8371, 0.659], ["Zr", 0.2497, 0.1982, 0.6943], ["O", 0.5482, 0.4739, 0.4176], ["O", 0.9572, 0.5724, 0.8449], ["Zr", 0.2032, 0.9466, 0.2972], ["O", 0.4517, 0.4559, 0.5332], ["O", 0.4241, 0.7446, 0.8177], ["O", 0.149, 0.1927, 0.5158], ["O", 0.3887, 0.0073, 0.2878], ["O", 0.5133, 0.8757, 0.9012], ["O", 0.4589, 0.7082, 0.7122], ["Sr", 0.4005, 0.536, 0.3743], ["O", 0.5924, 0.7532, 0.6271], ["O", 0.736, 0.3263, 0.8901], ["Zr", 0.7931, 0.9399, 0.5], ["Zr", 0.0743, 0.6443, 0.6649], ["O", 0.0496, 0.7895, 0.4188], ["O", 0.7045, 0.1969, 0.6777], ["Zr", 0.1898, 0.1952, 0.341], ["O", 0.7338, 0.0963, 0.5791], ["Sr", 0.5624, 0.1095, 0.8775], ["O", 0.2379, 0.5314, 0.7794], ["Zr", 0.3047, 0.7136, 0.7504], ["Zr", 0.6151, 0.851, 0.8441], ["O", 0.1099, 0.1559, 0.4123], ["Zr", 0.2976, 0.9863, 0.776], ["Zr", 0.8453, 0.3909, 0.8234], ["O", 0.3468, 0.2663, 0.3798], ["O", 0.3706, 0.2871, 0.755], ["O", 0.7005, 0.1704, 0.3387], ["O", 0.4488, 0.2473, 0.4758], ["O", 0.9382, 0.6978, 0.717], ["Zr", 0.3998, 0.6753, 0.6335], ["O", 0.6688, 0.9654, 0.7089], ["O", 0.3071, 0.6737, 0.474], ["O", 0.4158, 0.8158, 0.5879], ["O", 0.2364, 0.264, 0.6128], ["O", 0.0528, 0.3961, 0.499], ["O", 0.972, 0.3401, 0.8274], ["Zr", 0.3333, 0.7821, 0.8784], ["O", 0.2804, 0.6017, 0.8941], ["Sr", 0.4734, 0.2181, 0.2586], ["O", 0.5425, 0.6265, 0.8469], ["O", 0.4583, 0.0368, 0.617], ["O", 0.6428, 0.3811, 0.699], ["Zr", 0.2719, 0.2529, 0.46], ["O", 0.3577, 0.9412, 0.5272], ["Zr", 0.5855, 0.5682, 0.4832], ["Zr", 0.4792, 0.8027, 0.443], ["O", 0.1713, 0.3482, 0.3415], ["O", 0.1185, 0.6649, 0.7415], ["O", 0.4102, 0.9149, 0.7498], ["Zr", 0.1684, 0.7193, 0.4188], ["O", 0.9077, 0.2659, 0.3996], ["Zr", 0.1022, 0.0882, 0.5771], ["O", 0.4218, 0.7622, 0.3683], ["O", 0.8984, 0.9677, 0.5635], ["O", 0.8834, 0.5054, 0.6445], ["O", 0.6733, 0.629, 0.7268], ["Zr", 0.0535, 0.9508, 0.4205], ["Zr", 0.7464, 0.7518, 0.5986], ["O", 0.4106, 0.2549, 0.6541], ["O", 0.2686, 0.7001, 0.6717], ["Zr", 0.5537, 0.99, 0.5567], ["O", 0.8727, 0.4633, 0.7505], ["Zr", 0.1738, 0.5769, 0.5229], ["O", 0.3344, 0.9462, 0.9024], ["O", 0.2214, 0.0448, 0.4577], ["O", 0.5787, 0.1218, 0.4995], ["O", 0.3473, 0.8805, 0.4307], ["O", 0.0914, 0.9866, 0.3451], ["O", 0.382, 0.494, 0.6449], ["Sr", 0.9093, 0.5986, 0.5455], ["Zr", 0.6852, 0.6292, 0.8037], ["O", 0.8124, 0.3538, 0.5376], ["O", 0.5952, 0.9811, 0.4082], ["O", 0.0947, 0.8278, 0.2433], ["O", 0.7151, 0.7415, 0.5225], ["O", 0.2333, 0.7923, 0.8166], ["O", 0.4184, 0.1287, 0.8173], ["O", 0.6467, 0.4511, 0.8091], ["O", 0.2435, 0.5367, 0.5883], ["O", 0.2052, 0.0259, 0.7226], ["O", 0.5408, 0.6816, 0.441], ["Zr", 0.7259, 0.1672, 0.4182], ["Zr", 0.348, 0.5458, 0.8381], ["Zr", 0.7674, 0.5613, 0.6802], ["O", 0.9288, 0.2465, 0.7291], ["Zr", 0.9588, 0.9426, 0.8118], ["O", 0.6986, 0.8126, 0.785], ["Zr", 0.5509, 0.2093, 0.6482], ["Zr", 0.6493, 0.7937, 0.7087], ["O", 0.5849, 0.9531, 0.3004], ["O", 0.9421, 0.921, 0.7414], ["O", 0.6027, 0.8916, 0.5065], ["O", 0.0335, 0.13, 0.8065], ["O", 0.5822, 0.3586, 0.3204], ["O", 0.8252, 0.1201, 0.4814], ["O", 0.8085, 0.9218, 0.871], ["Zr", 0.0215, 0.7075, 0.7953], ["O", 0.4607, 0.1061, 0.3908], ["Zr", 0.6018, 0.0649, 0.7445], ["O", 0.2594, 0.3538, 0.8282], ["O", 0.2557, 0.1365, 0.2801], ["O", 0.4797, 0.1329, 0.7207], ["Zr", 0.8942, 0.2502, 0.5379], ["H", 0.7732, 0.2423, 0.3246], ["H", 0.0053, 0.7731, 0.2441], ["H", 0.6122, 0.903, 0.3189], ["H", 0.6475, 0.0439, 0.3104], ["H", 0.7434, 0.3892, 0.914], ["H", 0.2683, 0.9625, 0.8927], ["H", 0.8395, 0.9723, 0.9015], ["H", 0.2995, 0.3175, 0.8062]]}, "structure_after_r2scan": {"lattice_angstrom": [[12.271, 0.0, 0.0], [-6.135, 10.627, 0.0], [0.0, 0.0, 26.154]], "sites_fractional": [["Mo", 0.191, 0.6257, 0.0762], ["Te", 0.8621, 0.2954, 0.0066], ["Te", 0.8599, 0.2951, 0.1451], ["Mo", 0.3559, 0.9599, 0.075], ["Te", 0.0255, 0.6283, 0.0072], ["Te", 0.0247, 0.6272, 0.1446], ["Mo", 0.1935, 0.1291, 0.0755], ["Te", 0.86, 0.7954, 0.007], ["Te", 0.8591, 0.7946, 0.1455], ["Mo", 0.3589, 0.4629, 0.0754], ["Te", 0.0253, 0.1281, 0.0074], ["Te", 0.0265, 0.1276, 0.1449], ["Mo", 0.5259, 0.7971, 0.0751], ["Te", 0.1909, 0.46, 0.0067], ["Te", 0.1932, 0.4615, 0.1453], ["Mo", 0.5262, 0.2974, 0.0749], ["Te", 0.19, 0.9614, 0.0068], ["Te", 0.1936, 0.9637, 0.1446], ["Mo", 0.6927, 0.6299, 0.0757], ["Te", 0.3588, 0.2963, 0.0062], ["Te", 0.3596, 0.2965, 0.1437], ["Mo", 0.8587, 0.9603, 0.0763], ["Te", 0.5258, 0.63, 0.0064], ["Te", 0.5257, 0.6305, 0.144], ["Mo", 0.6969, 0.1288, 0.0755], ["Te", 0.3551, 0.7922, 0.0077], ["Te", 0.358, 0.795, 0.1445], ["Mo", 0.8583, 0.46, 0.0757], ["Te", 0.5268, 0.1281, 0.008], ["Te", 0.5268, 0.1276, 0.1419], ["Mo", 0.0257, 0.7959, 0.0765], ["Te", 0.6933, 0.464, 0.007], ["Te", 0.6921, 0.462, 0.1442], ["Mo", 0.0265, 0.2954, 0.0765], ["Te", 0.6948, 0.962, 0.0066], ["Te", 0.6927, 0.9613, 0.1448], ["Zr", 0.0675, 0.2982, 0.7806], ["O", 0.6739, 0.24, 0.7871], ["O", 0.1187, 0.5494, 0.3928], ["O", 0.8076, 0.8645, 0.6624], ["O", 0.0504, 0.4585, 0.6683], ["O", 0.058, 0.0646, 0.6546], ["O", 0.0657, 0.6408, 0.4854], ["O", 0.1698, 0.9867, 0.5753], ["O", 0.6991, 0.5101, 0.5017], ["Zr", 0.0838, 0.3778, 0.4079], ["O", 0.2567, 0.4136, 0.4408], ["O", 0.8783, 0.9232, 0.4463], ["O", 0.8596, 0.7347, 0.8189], ["O", 0.6271, 0.007, 0.8128], ["Zr", 0.4514, 0.4117, 0.6044], ["O", 0.1616, 0.3084, 0.7083], ["O", 0.1284, 0.6882, 0.5838], ["Zr", 0.3828, 0.0569, 0.4639], ["O", 0.0002, 0.2581, 0.5969], ["Zr", 0.5332, 0.3174, 0.3877], ["Zr", 0.262, 0.887, 0.5937], ["O", 0.8862, 0.7315, 0.6194], ["Zr", 0.6335, 0.3243, 0.5091], ["Zr", 0.4184, 0.9379, 0.3517], ["Zr", 0.5305, 0.2959, 0.7669], ["O", 0.217, 0.8353, 0.3468], ["Zr", 0.865, 0.3623, 0.6971], ["Zr", 0.1599, 0.3872, 0.6361], ["O", 0.1005, 0.9058, 0.8118], ["O", 0.6796, 0.3124, 0.4298], ["O", 0.6413, 0.5645, 0.6191], ["Zr", 0.9977, 0.8819, 0.6776], ["Sr", 0.8502, 0.0848, 0.6555], ["O", 0.5658, 0.3185, 0.5818], ["O", 0.1401, 0.8398, 0.657], ["Zr", 0.2447, 0.2017, 0.6936], ["O", 0.5434, 0.4791, 0.4162], ["O", 0.953, 0.5754, 0.8469], ["Zr", 0.189, 0.9458, 0.2971], ["O", 0.4414, 0.4545, 0.5306], ["O", 0.4204, 0.7475, 0.8181], ["O", 0.1441, 0.1996, 0.5151], ["O", 0.375, 0.0037, 0.2864], ["O", 0.5133, 0.8831, 0.9009], ["O", 0.4548, 0.713, 0.7114], ["Sr", 0.395, 0.54, 0.372], ["O", 0.5872, 0.7583, 0.6261], ["O", 0.732, 0.3235, 0.8916], ["Zr", 0.7834, 0.945, 0.5], ["Zr", 0.0699, 0.6475, 0.664], ["O", 0.0478, 0.7999, 0.4223], ["O", 0.7002, 0.2005, 0.6762], ["Zr", 0.183, 0.1991, 0.3408], ["O", 0.7268, 0.0946, 0.577], ["Sr", 0.5569, 0.1109, 0.876], ["O", 0.2325, 0.5374, 0.7798], ["Zr", 0.3016, 0.7176, 0.7503], ["Zr", 0.6116, 0.8556, 0.8436], ["O", 0.1047, 0.1652, 0.4123], ["Zr", 0.29, 0.9862, 0.7754], ["Zr", 0.8438, 0.3945, 0.825], ["O", 0.3406, 0.2727, 0.3796], ["O", 0.3648, 0.2865, 0.7549], ["O", 0.6936, 0.1758, 0.3362], ["O", 0.4456, 0.2534, 0.474], ["O", 0.9298, 0.7017, 0.7159], ["Zr", 0.3943, 0.6794, 0.6328], ["O", 0.6644, 0.9685, 0.7087], ["O", 0.2979, 0.68, 0.4724], ["O", 0.4079, 0.8208, 0.5882], ["O", 0.2314, 0.268, 0.6128], ["O", 0.046, 0.3986, 0.4975], ["O", 0.9697, 0.3431, 0.8289], ["Zr", 0.3309, 0.7855, 0.879], ["O", 0.2776, 0.6054, 0.895], ["Sr", 0.4644, 0.2135, 0.2584], ["O", 0.5368, 0.6277, 0.8465], ["O", 0.4506, 0.0435, 0.6147], ["O", 0.644, 0.3864, 0.6986], ["Zr", 0.2701, 0.2633, 0.4601], ["O", 0.3472, 0.9426, 0.5251], ["Zr", 0.5779, 0.5721, 0.4821], ["Zr", 0.4714, 0.8071, 0.441], ["O", 0.1644, 0.3523, 0.3407], ["O", 0.1182, 0.6791, 0.7405], ["O", 0.4061, 0.9183, 0.7491], ["Zr", 0.1612, 0.722, 0.4193], ["O", 0.9005, 0.2686, 0.3973], ["Zr", 0.0946, 0.0945, 0.5763], ["O", 0.4131, 0.7652, 0.3664], ["O", 0.8909, 0.9714, 0.5628], ["O", 0.8778, 0.509, 0.6451], ["O", 0.6648, 0.6301, 0.726], ["Zr", 0.0487, 0.9593, 0.4223], ["Zr", 0.7403, 0.758, 0.5971], ["O", 0.4096, 0.2641, 0.6548], ["O", 0.2612, 0.6977, 0.6717], ["Zr", 0.5455, 0.9935, 0.5556], ["O", 0.8777, 0.4733, 0.7534], ["Zr", 0.1676, 0.5798, 0.5222], ["O", 0.331, 0.9477, 0.9055], ["O", 0.2192, 0.0566, 0.4574], ["O", 0.5697, 0.1257, 0.4989], ["O", 0.3415, 0.886, 0.4289], ["O", 0.0863, 0.9922, 0.347], ["O", 0.3759, 0.4985, 0.6437], ["Sr", 0.9024, 0.6026, 0.5445], ["Zr", 0.6778, 0.6302, 0.803], ["O", 0.8056, 0.3562, 0.5365], ["O", 0.5886, 0.9855, 0.4058], ["O", 0.0682, 0.8217, 0.2464], ["O", 0.705, 0.7463, 0.5214], ["O", 0.2313, 0.7973, 0.818], ["O", 0.4143, 0.1275, 0.816], ["O", 0.6399, 0.4523, 0.8089], ["O", 0.2364, 0.5397, 0.5876], ["O", 0.1999, 0.0287, 0.7215], ["O", 0.5301, 0.6836, 0.4402], ["Zr", 0.7196, 0.1712, 0.4162], ["Zr", 0.3424, 0.5482, 0.8383], ["Zr", 0.7615, 0.5686, 0.6776], ["O", 0.9202, 0.25, 0.7295], ["Zr", 0.9522, 0.9429, 0.8113], ["O", 0.6931, 0.8141, 0.7844], ["Zr", 0.5473, 0.2146, 0.6468], ["Zr", 0.645, 0.7967, 0.7081], ["O", 0.5769, 0.9586, 0.2986], ["O", 0.9366, 0.926, 0.7408], ["O", 0.5918, 0.8952, 0.5045], ["O", 0.0262, 0.1311, 0.8061], ["O", 0.5723, 0.3603, 0.3187], ["O", 0.8166, 0.1254, 0.4798], ["O", 0.804, 0.9228, 0.8708], ["Zr", 0.0134, 0.7059, 0.7949], ["O", 0.4533, 0.1106, 0.3886], ["Zr", 0.598, 0.0688, 0.7435], ["O", 0.2531, 0.3566, 0.8269], ["O", 0.2462, 0.1366, 0.2797], ["O", 0.4774, 0.1373, 0.7189], ["Zr", 0.89, 0.255, 0.5362], ["H", 0.7682, 0.2459, 0.322], ["H", 0.0192, 0.7335, 0.2552], ["H", 0.6041, 0.9073, 0.3163], ["H", 0.64, 0.0495, 0.3089], ["H", 0.7329, 0.3856, 0.9144], ["H", 0.2644, 0.9617, 0.8941], ["H", 0.835, 0.9761, 0.9006], ["H", 0.2937, 0.319, 0.8059]]}, "definitions": "The barrier for holes is the channel's valence edge less the insulator's, and that for electrons is the insulator's conduction edge less the channel's. By our own rule, the glass's valence edge passes over one filled level for every 20 anions, which in oxides usually puts it 0.2 to 0.7 eV under the highest, and with nitrogen can put it further. Its conduction edge passes over up to as many empty levels that are spread over fewer than ten atoms.", "run_times": ["r²SCAN and HSE06 on the channel in our DFT code, 2 runs (3 to 12 atoms): 17 to 235 s each on 16 vCPUs (AMD EPYC, Intel Xeon).", "melt, quench and vibrations of the glass with PET-MAD, 6 runs (99 atoms): 1,407 to 3,397 s each on 4 vCPUs (AMD EPYC).", "r²SCAN relaxation of the glass in our DFT code, 6 runs (99 atoms): 95 to 653 s each on 16 vCPUs (AMD EPYC, Intel Xeon).", "levels of the glass in our DFT code, once with HSE06 and twice with dielectric-dependent PBE0, 6 runs (99 atoms): 239 to 383 s each on 16 vCPUs (AMD EPYC, Intel Xeon).", "melt and quench of the film with PET-MAD, 16 runs (148 atoms): 1,326 to 3,164 s each on 4 vCPUs (AMD EPYC, Intel Xeon).", "relaxation of the sheet on the film with PET-MAD and D3, 16 runs (184 atoms): 489 to 826 s each on 4 vCPUs (AMD EPYC).", "r²SCAN+rVV10 relaxation of the stack in our DFT code, 16 runs (184 atoms): 128 to 544 s each on 16 vCPUs (AMD EPYC, Intel Xeon)."]}